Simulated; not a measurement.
{"formula": "BaRhSn4", "space_group": "Cmcm", "property": "electric field gradients and quadrupole couplings", "method": {"name": "r²SCAN", "program": "dft", "known_error": "In our tests on 74 crystals, 83 quadrupole couplings of various elements lay typically 10% from the measured ones, and within 25% four times in five, though small ones can be far off."}, "notes": ["The gradients are for atoms at rest. Vzz is the tensor's principal value of largest size. A coupling is the size of eQVzz/h, for the isotope's tabulated quadrupole moment Q (Stone, IAEA, INDC(NDS)-0833, 2021). A site's number counts its element's sites in the structure's order.", "Spin–orbit coupling is left out, which can move the gradients at and beside Sn. In our tests it moved some heavy elements' by next to nothing, and Bi's in Bi₂Se₃ by over half."], "caution": "Some of these results are doubtful; see the notes after them.", "values": {"sites": {"Ba": {"Vzz_1e21_V_per_m2": 2.79, "asymmetry": 0.85, "Vzz_axis": "along c", "isotope": "137Ba", "quadrupole_coupling_size_MHz": 15.9, "highest_NQR_line_MHz": 8.85}, "Rh": {"Vzz_1e21_V_per_m2": 2.47, "asymmetry": 0.28}, "Sn1": {"Vzz_1e21_V_per_m2": 10.6, "asymmetry": 0.05}, "Sn2": {"Vzz_1e21_V_per_m2": -20.2, "asymmetry": 0.47}, "Sn3": {"Vzz_1e21_V_per_m2": 12.3, "asymmetry": 0.09}}}, "structure": {"cell": {"a": 4.633, "b": 18.218, "c": 7.402}, "sites": [["Ba", "4c", 0, 0.3844, 0.25], ["Rh", "4c", 0, 0.714, 0.25], ["Sn", "4a", 0, 0, 0], ["Sn", "4c", 0, 0.5713, 0.25], ["Sn", "8f", 0, 0.1927, 0.0442]], "relaxed_in": "r²SCAN", "starting_structure": "a calculated one from the Alexandria database"}, "ground_state": {"method": "r²SCAN", "program": "dft", "energy_above_hull_meV_per_atom": 44, "magnetic_order": "none"}, "notes_on_the_results": {"notes": ["At Rh, Sn1, Sn2 and Sn3, a coarser mesh of k-points may change the gradient by up to a quarter, or by 0.04 × 10²¹ V/m² where it is small.", "Where the asymmetry is near 1, Vzz's sign and axis say little."]}, "run_times": {"this_property": ["r²SCAN single point with electric field gradients, 2 runs (12 atoms): 14 s (360 k-points) and 22 s (756 k-points) on 16 vCPUs (AMD EPYC)."]}}